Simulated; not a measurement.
{"formula": "CsTlWBr6", "space_group": "P-31c", "property": "Bader charges", "method": {"name": "r²SCAN+U+rVV10 (U = 3 eV on W), with Bader's analysis of the density", "program": "our DFT code", "known_error": "In our tests on over 100 crystals, our DFT code's and VASP's mean charges of an element differed by 0.01 e in the median, and by about 0.3 e at most, in perchlorates, where our DFT code's match a calculation with all the electrons."}, "notes": ["A Bader charge is not an oxidation state: in a salt it's usually smaller, and in an alloy it also counts how the atoms share the space.", "Our own script averages the atoms' charges, and gives any maximum of the density on a bond between two like atoms of a non-metal or metalloid to those atoms.", "The values leave out spin–orbit coupling.", "The remaining notes are on the crystal's structure and ground state.", "The magnetic orders were compared without spin–orbit coupling, which is strong on W, and can change which is lowest.", "r²SCAN+U+rVV10 can choose the wrong magnetic order, or give one to a crystal that really has none."], "caution": "The crystal's structure or ground state is in some doubt; see the notes after the results.", "values": {"mean_charges_e": {"Cs": 0.86, "Tl": 0.72, "W": 1.86, "Br": -0.57}, "mean_basin_volumes_Å3": {"Cs": 39.3, "Tl": 34.8, "W": 14.5, "Br": 40.0}}, "structure": {"cell": {"a": 8.028, "c": 12.685}, "sites": [["Cs", "2b", 0, 0, 0], ["Tl", "2c", "1/3", "2/3", 0.25], ["W", "2d", "2/3", "1/3", 0.25], ["Br", "12i", 0.0689, 0.4131, 0.6329]], "relaxed_in": "r²SCAN+U+rVV10 (U = 3 eV on W)", "starting_structure": "a calculated one from the Alexandria database"}, "ground_state": {"method": "r²SCAN+U+rVV10", "program": "our DFT code", "energy_above_hull_meV_per_atom": 118, "magnetic_order": "ferromagnetic"}, "notes_on_the_results": {"notes": ["The basins leave out 7% of the cell, where the density is under 0.001 electrons per bohr³.", "The remaining notes are on the crystal's structure and ground state.", "The spins lie 7.9 Å or more apart and hardly couple, so they would be paramagnetic at all but the lowest temperatures.", "The gap in r²SCAN+U+rVV10 may be too narrow, but a U on Mo or W can also open a gap in a crystal that is really a metal."]}, "run_times": {"this_property": ["Our DFT code, r²SCAN+U+rVV10 single point with Bader charges (18 atoms, 75 k-points, spin-polarised): 62 s on 16 vCPUs (Intel Xeon)."]}}